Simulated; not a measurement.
{"formula": "AuSbCl6", "space_group": "P-1", "property": "Mössbauer parameters", "of": {"nucleus": "197Au"}, "method": {"name": "r²SCAN+rVV10", "program": "dft", "known_error": "Those of linear gold(I) were 11 to 38% too small, and those of square-planar gold(III) up to 1.9 mm/s off, most of all where the measured one is near zero."}, "notes": ["Spin–orbit coupling is left out, which can move the gradients at and beside Au and Sb. In our tests it moved some heavy elements' by next to nothing, and Bi's in Bi₂Se₃ by over half.", "The remaining notes are on the crystal's structure and ground state.", "In our tests on compounds of Rh, Ir, Pd, Pt or Au with oxygen or a halogen, the gap in r²SCAN+rVV10 was typically 30 to 50% narrower than HSE06's, which may itself be too wide."], "structure": {"cell": {"a": 6.38, "b": 6.746, "c": 6.187, "alpha": 69.42, "beta": 60.84, "gamma": 71.93}, "sites": [["Au", "1a", 0, 0, 0], ["Sb", "1e", 0.5, 0.5, 0], ["Cl", "2i", 0.1328, 0.7215, 0.2754], ["Cl", "2i", 0.2499, 0.2752, 0.0481], ["Cl", "2i", 0.4615, 0.7235, 0.6233]], "relaxed_in": "r²SCAN+rVV10", "starting_structure": "a calculated one from the Alexandria database"}, "values": {"sites": {"Au": {"isomer_shift_mm_per_s": null, "quadrupole_splitting_mm_per_s": -3.29, "Vzz_1e21_V_per_m2": -31.0, "asymmetry": 0.1, "Vzz_axis": "towards a neighbouring Cl"}}}, "ground_state": {"method": "r²SCAN+rVV10", "program": "dft", "energy_above_hull_meV_per_atom": 40, "magnetic_order": "none"}, "notes_on_the_results": {"notes": ["The parameters are for atoms at rest. Velocities are for the γ ray of 77.3 keV. The splitting has the sign of eQVzz, for the ground level's tabulated quadrupole moment Q of +547 mb (Stone, IAEA, INDC(NDS)-0833, 2021).", "At Au the isomer shift comes out as −1.41 mm/s.", "By Löwdin's projections in the DFT code, Au's d orbitals hold 9.67 electrons, and dxy + dx²−y² − (dxz + dyz)/2 − dz² is +0.23, with z along the axis of Vzz. These counts move charge from anions to cations, so they compare only between sites with like neighbours, and to about 0.03 electron. A positive imbalance makes Vzz more positive, but uneven p orbitals, which aren't counted, often outweigh it.", "The isomer shift is against a source in Pt, from the density at the nucleus by a straight line that is fitted to the measured shifts of 12 sites. It misses those by nearly a fifth of their range, so the shift isn't given as a value."]}, "run_times": {"this_property": ["r²SCAN+rVV10 single point with electric field gradients (8 atoms, 180 k-points): 22 s on 4 vCPUs (Intel Xeon).", "r²SCAN+rVV10 single point (8 atoms, 180 k-points): 11 s on 16 vCPUs (Intel Xeon).", "Together these used 4.4 vCPU-minutes."]}}